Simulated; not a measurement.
{"formula": "Y4NS2", "space_group": "R-3m", "property": "electric field gradients and quadrupole couplings", "method": {"name": "r²SCAN", "program": "dft", "known_error": "In our tests on 74 crystals, none a known magnet or with a U, 83 quadrupole couplings lay typically 10% from the measured ones, but small ones can be far off, and in four salts with nearly degenerate d orbitals Fe's Mössbauer splittings were mostly 1.6 to 3 times too large."}, "notes": ["The gradients are for atoms at rest. Vzz is the tensor's principal value of largest size. A coupling is the size of eQVzz/h, for the isotope's tabulated quadrupole moment Q (Stone, IAEA, INDC(NDS)-0833, 2021). A site's number counts its element's sites in the structure's order.", "The gradients are those of the magnetic state, whose order, uneven filling of the orbitals or slight distortion can give a site a gradient or an asymmetry that the structure's symmetry forbids. Where it makes a site's atoms differ, the largest is given. An NQR line leaves out the hyperfine field of that order, which would split it.", "The remaining notes are on the crystal's structure and ground state.", "r²SCAN can give a metal moments that are too large, or that the real one lacks, and can choose the wrong order."], "caution": "Some of these results are doubtful; see the notes after them.", "values": {"sites": {"Y1": {"Vzz_1e21_V_per_m2": -2.09, "asymmetry": 0.0}, "Y2": {"Vzz_1e21_V_per_m2": 1.29, "asymmetry": 0.0}, "N": {"Vzz_1e21_V_per_m2": -0.28, "asymmetry": 0.0, "Vzz_axis": "along c", "isotope": "14N", "quadrupole_coupling_size_MHz": 0.137, "highest_NQR_line_MHz": 0.103}, "S": {"Vzz_1e21_V_per_m2": 1.17, "asymmetry": 0.0, "isotope": "33S", "quadrupole_coupling_size_MHz": 1.97, "highest_NQR_line_MHz": 0.984}}}, "structure": {"cell": {"a": 3.682, "c": 37.686}, "sites": [["Y", "6c", 0, 0, 0.1287], ["Y", "6c", 0, 0, 0.2988], ["N", "3a", 0, 0, 0], ["S", "6c", 0, 0, 0.4148]], "relaxed_in": "r²SCAN", "starting_structure": "a calculated one from the Alexandria database"}, "ground_state": {"method": "r²SCAN", "program": "dft", "energy_above_hull_meV_per_atom": 19, "magnetic_order": "antiferromagnetic"}, "notes_on_the_results": {"notes": ["By Löwdin's projections, N's p orbital along the axis of Vzz holds 1.43 electrons, and the two across it 1.41 each on average. These counts move charge from anions to cations, so they compare only between sites with like neighbours, and to about 0.03 electron. In our tests an imbalance of under 0.2 electron followed the gradient poorly.", "At Y1, Y2 and S, a coarser mesh of k-points may change the gradient by up to a quarter, or by 0.04 × 10²¹ V/m² where it is small."]}, "run_times": {"this_property": ["r²SCAN single point with electric field gradients, 2 runs (14 atoms, spin-polarised): 29 s (400 k-points) and 47 s (784 k-points) on 16 vCPUs (AMD EPYC).", "r²SCAN single point (14 atoms, 392 k-points, spin-polarised): 41 s on 16 vCPUs (AMD EPYC).", "Together these used 31 vCPU-minutes."]}}